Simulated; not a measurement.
{"formula": "ZrNiAs", "space_group": "P-6m2", "property": "Bader charges", "method": {"name": "r²SCAN, with Bader's analysis of the density", "program": "our DFT code", "known_error": "In our tests on over 100 crystals, our DFT code's and VASP's mean charges of an element differed by 0.01 e in the median, and by about 0.3 e at most, in perchlorates, where our DFT code's match a calculation with all the electrons."}, "notes": ["A Bader charge is not an oxidation state: in a salt it's usually smaller, and in an alloy it also counts how the atoms share the space.", "Our own script averages the atoms' charges, and gives any maximum of the density on a bond between two like atoms of a non-metal or metalloid to those atoms.", "Electrons between the atoms, as in an electride, count as an atom's unless the density has a maximum there."], "structure": {"cell": {"a": 3.892, "c": 3.652}, "sites": [["Zr", "1a", 0, 0, 0], ["Ni", "1d", "1/3", "2/3", 0.5], ["As", "1f", "2/3", "1/3", 0.5]], "relaxed_in": "r²SCAN", "starting_structure": "a calculated one from the Alexandria database"}, "values": {"mean_charges_e": {"Zr": 1.68, "Ni": -0.63, "As": -1.05}, "mean_basin_volumes_Å3": {"Zr": 14.1, "Ni": 14.4, "As": 19.4}}, "ground_state": {"method": "r²SCAN", "program": "our DFT code", "energy_above_hull_meV_per_atom": 0, "magnetic_order": "none"}, "notes_on_the_results": {"notes": ["The remaining notes are on the crystal's structure and ground state.", "The crystal's relaxation began in space group Imm2 with 6 atoms in the primitive cell, and ended within 0.03 Å of the higher symmetry of space group P-6m2."]}, "run_times": {"this_property": ["Our DFT code, r²SCAN single point with Bader charges (3 atoms, 5,202 k-points): 35 s on 4 vCPUs (Intel Xeon)."]}}